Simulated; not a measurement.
{"formula": "Li3Bi3NpS8", "space_group": "R-3m", "property": "magnetic ground state among collinear orders", "method": {"name": "r²SCAN", "program": "dft", "known_error": "On compounds of Ce, Yb and the actinides in our tests, it told rightly whether a magnet has a net moment or is an antiferromagnet in 29 of 41, and gave moments to 30 of 43 that have no magnetic order."}, "notes": ["The moments are spins alone, and a site's is that within a sphere whose radius is about 0.4 of its atom's shortest bond.", "A label such as S2 counts that element's sites, in the structure's order.", "A partly filled 5f shell has several states in r²SCAN, and a calculation can end in one that is up to 0.1 eV per atom above the lowest, with another gap and another ranking of the magnetic orders.", "The moments on neptunium are the spins alone, without the orbital moment, which opposes the spin and is usually as large or larger. The real moments on neptunium, and their order, may be quite different, or they may vanish.", "r²SCAN puts the filled 5f levels of neptunium too high and the empty ones too low, so the real gap may be much wider than r²SCAN's. The ground state leaves out spin–orbit coupling, which may narrow or close its gap."], "caution": "Some of these results are doubtful; see the notes after them.", "structure": {"cell": {"a": 8.001, "c": 18.759}, "sites": [["Li", "9d", 0.5, 0, 0.5], ["Bi", "9e", 0.5, 0, 0], ["Np", "3a", 0, 0, 0], ["S", "6c", 0, 0, 0.2461], ["S", "18h", 0.1591, 0.8409, 0.0826]], "relaxed_in": "r²SCAN", "starting_structure": "a calculated one from the Alexandria database"}, "values": {"magnetic_order": "antiferromagnetic", "kind_of_order_is_decided_in_this_method": true, "net_moment_μB_per_formula_unit": 0.0, "site_moments_μB": {"Np": [2.93, -2.93], "S2": [0.03, -0.03]}, "list_of_orders": [{"order": "the ground state's order (spins opposed in 2/3 of the Np–Np pairs at 7.77 Å)", "energy_meV_per_magnetic_atom": -2.0}, {"order": "spins opposed in all of the Np–Np pairs at 7.77 Å", "energy_meV_per_magnetic_atom": -1.0}, {"order": "parallel spins", "energy_meV_per_magnetic_atom": 0}, {"order": "no moments", "energy_meV_per_magnetic_atom": 2482}]}, "ground_state": {"method": "r²SCAN", "program": "dft", "energy_above_hull_meV_per_atom": null}, "notes_on_the_results": {"notes": ["By their coarse meshes of k-points, the list's energies can be several meV off.", "Spins are opposed in 2/3 of the Np–Np pairs at 7.77 Å and in 2/3 at 8.00 Å. The spins form alternating (012) layers, 5.6 Å apart. With its spins parallel, the net moment is 3.00 μB per formula unit, which counts the spin outside the spheres too. The spins lie 7.8 Å or more apart and hardly couple, so they would be paramagnetic at all but the lowest temperatures.", "This is the lowest state found from five collinear starts. The list's distances and energies, per Np, are from rougher runs with fewer k-points, on the structure relaxed from parallel spins. With the full k-points, and relaxed only where that promised a gain, this state lies 1.9 meV per Np below parallel spins. Relaxing this order promised next to no gain, so its structure is the one to which the parallel start relaxed. In the list, the state at +2482 is a metal.", "The f electrons can settle in several states here, and a plain start needn't reach the lowest. So after a first relaxation and search of the magnetic orders, the DFT code searched for it, on coarse settings and with no symmetry imposed. The r²SCAN structure and order were then found again, starting from that search's orbitals. A lower state may still exist, as in a larger cell. The starts and orders that this record tells of are the second search's. Each search of the orbitals was also tried with a negligible U, of 10⁻⁶ eV, which can change where it ends. The crystal isn't compared with competing phases, since their orbitals weren't searched in that way. The ground state wasn't run with spin–orbit coupling, since such a run can't be started from chosen orbitals here."]}}